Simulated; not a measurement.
{"property": "capture of carriers at a defect's level", "host": "zinc-blende GaP", "formula": "GaP", "space_group": "F-43m", "defect": "an interstitial P", "symbol": "P_i", "level": "(+1/0)", "method": "Every value is calculated by DFT, and not measured, in our plane-wave PAW DFT code. Each is under its method's name: the screened hybrid HSE06; DD-r²SCAN, which is r²SCAN with a share of 1/ε∞ = 0.107 of unscreened exact exchange; the middle-range hybrid HISS; or plain r²SCAN, whose gap is too narrow. The cell has 216 sites, on r²SCAN's lattice, with one mean-value k-point and smooth cutoffs centred on 300 eV (HSE06 and HISS) and 360 eV (DD-r²SCAN and r²SCAN). Each charge's start came from a search of many sites, shapes and spins in r²SCAN and HSE06. HSE06 relaxed those starts. To find two states that a downhill path joins, one charge's structure is then given the other charge and relaxed. Each method relaxed both states at those spins, and followed each along the line through the minima, with closed shells kept unpolarised. Lower electronic states were searched for at both minima's structures, and not at the other points. The points take a looser SCF tolerance than the default, which moved a test's energy by under 0.2 meV. Where the carrier leaves its orbital on the defect, the difference of the two curves is extended as a straight line. Levels have Kumagai and Oba's correction (Phys. Rev. B 89, 195205), and count from that method's own band edges. The ions beyond the cell are added, as a second vibration that a point charge displaces, to the relaxation energies, Huang–Rhys factors, light, barriers and cross-sections. Cross-sections follow Alkauskas, Yan and Van de Walle (Phys. Rev. B 90, 075202), on each method's anharmonic curves. All take HSE06's electron–phonon coupling with the bands within 26 meV of the edge, uncorrected for the cell's charge, and a point charge's Sommerfeld factor at HSE06's harmonic mean mass. That analysis is by our own code. There is no spin–orbit coupling, dispersion term, vibrational entropy or narrowing of the gap by vibrations.", "lab_check": {"result": "This kind missed most of the marks that were set before it was compared with measurements. Only its levels passed. The figures are HSE06's, mostly for Si, Ge and GaN, and no gate oxide or silicon nitride was checked.", "levels": "Passed in HSE06 and DD-r²SCAN, and missed in the other two. 55 of 57 were found, and missed by 0.13 eV on average (10% of the gap), and by up to 0.67. DD-r²SCAN's missed by 0.13, HISS's by 0.18 and r²SCAN's by 0.28. Differences within a host missed by 0.14 eV, which is 90% of their mean size, though those over 0.2 eV had the right sign in 93% of pairs. The only three in oxides (Ga₂O₃ and ZnO) were all about 0.4 eV too shallow (34 to 71% of their depth). HSE06's gaps of GaN and AlN are 8% too narrow, and the other hybrids' 5 to 16% too wide. Oxides' gaps may be further off.", "relaxation_energies": "Missed. 20 were too large by 0.17 eV on average (53% of the measured mean), as an offset and not a factor, and the other hybrids' were larger still. In GaN about 0.07 eV of that comes from how the measured ones are defined. Changes within a host were good to 28%, and those over 0.1 eV had the right sign in 96% of pairs. Ten phonon energies were 37% too low, largely as they leave out the ions beyond the cell.", "light": "Missed. All 16 energies were too low, by 0.45 eV on average (17%; DD-r²SCAN's missed by 12% and HISS's by 11%) and by up to 1.3 in ZnO, though changes over 0.2 eV within a host all had the right sign. Ten widths in GaN were within 11% on average, but their order was unreliable.", "cross_sections": "Missed badly. 30 of 44 got a value. The 16 that release under three times their relaxation energy were off by a median factor of 10, and by up to 10⁵. The other 14 were off by a median factor of about 6,000, and by up to 10¹⁰ or more, nearly all too low, as were all 7 at attractive centres.", "barriers": "Missed. The cross-sections' own had a value for only 11, which missed by 0.02 eV on average, or as much as their size. Of the 16 classical barriers on the curves, 8 were under 0.1 eV, and the rest were 0.12 to 2.3 eV. So a high barrier or a small cross-section here doesn't show that the real capture is slow."}, "known_error": "A random sample, of 69 levels of 25 defects, was repeated in HSE06 in a cell about twice as large, at one k-point. In gaps over 2 eV the levels moved by 0.3% of the gap on average, the relaxation energies by 1.5% of their mean and the barriers by 5% of theirs. In narrower gaps those were 1.3%, 7% and 27%, the last mostly in a few cases. Cross-sections typically moved under twofold, but at worst by over 10⁵ (in Ge). By the later, fuller set of those repeats, about one in nine distances between the minima, and one in seven Huang–Rhys factors, moved by 10% or more. Searching 26 crossings in all coordinates changed their barriers by about 20% of their mean, and lowered 5 by over 0.1 eV. In a small cell, VASP's HSE06 repeated 172 sums of the two relaxation energies to 0.3% of their mean in the wider gaps, and to 0.5% in the narrower. In one more it ended in another electronic state, and was 55% higher. A barrier that rests on an extended curve is rough. Searching 47 defects again, with three times the random moves, found a state that was over 0.1 eV lower at 5 of their 154 stable charges (3%), all in oxides.", "definitions": "Q is the mass-weighted distance along the straight line from the higher charge's minimum (x = 0) to the lower's (x = 1). A charge's relaxation energy is its energy at the other's structure above its own minimum. Its phonon energy is from the cell's curvature along Q about that minimum, and its Huang–Rhys factor counts the phonons in its relaxation. A barrier on the curves is the least classical energy at which the two states meet, with the carrier at its band's edge. Tunnelling or a crossing off the line can make a real activation energy far lower, and a repulsive centre's field adds to it. Marcus's is (released − λ)²/4λ, for the mean relaxation energy λ, where the two are within twofold. A capture is inverted if it releases more than the final charge's relaxation energy. Light's energies are vertical ones, between the level and that band's edge. They're given where they lie in the gap and both charges keep the carrier on the defect, and don't show that it glows. A width is at half height, for a Gaussian. It takes one vibration along the line for all those in the cell, and so is narrower than they would give wherever soft and stiff ones both take part. A cross-section is for direct capture by many phonons alone, into one final structure, and is the coefficient over √(3kT/m), with the density-of-states mass. It leaves out capture through excited or hydrogen-like states, other vibrations, Auger capture and light, so a real one can be far larger. The carrier is taken to be in its band, though many oxides trap holes by themselves. A host's atom between the sites, with an empty site beside it, has sometimes just swung aside by about 1 Å, with its bonds whole. A small v is a vacancy.", "notes_with_values_in_HSE06_unless_they_name_another_method": ["Some of these results are doubtful; see the notes after them."], "band_gap_eV": {"HSE06": 2.26, "DD-r²SCAN": 2.35, "HISS": 2.54, "r²SCAN": 1.85}, "level_above_valence_band_eV": {"HSE06": 1.64, "DD-r²SCAN": 1.64, "HISS": 1.9, "r²SCAN": 1.34}, "distance_between_the_minima_u½Å": {"HSE06": 5.09, "DD-r²SCAN": 5.04, "HISS": 4.76, "r²SCAN": 5.07}, "longest_move_of_an_atom_Å": {"HSE06": 0.56, "DD-r²SCAN": 0.55, "HISS": 0.53, "r²SCAN": 0.55}, "part_of_each_relaxation_energy_from_ions_beyond_the_cell_eV": 0.02, "states": [{"charge": 1, "net_spin_μB": 0, "structure_in_HSE06": "One P lies between the sites, with 2 P at 2.20 Å and 1 Ga at 2.22 Å. Of the host's other atoms, these have drawn apart: Ga–P from 2.36 to 3.26 Å and Ga–P from 2.36 to 3.27 Å.", "relaxation_energy_eV": {"HSE06": 0.58, "DD-r²SCAN": 0.6, "HISS": 0.6, "r²SCAN": 0.56}, "phonon_energy_meV": {"HSE06": 14, "DD-r²SCAN": 14, "HISS": 15, "r²SCAN": 14}, "Huang_Rhys_factor": {"HSE06": 41.0, "DD-r²SCAN": 41.0, "HISS": 39.0, "r²SCAN": 40.0}}, {"charge": 0, "net_spin_μB": 1, "structure_in_HSE06": "One Ga lies between the sites, with 3 P at 2.25 to 2.31 Å. One P lies between the sites, with 2 P at 2.18 to 2.19 Å and 1 Ga at 2.25 Å. A 4-fold site of Ga is empty, 1.13 Å from the Ga and 1.33 Å from the P. Those two atoms are 2.25 Å apart.", "relaxation_energy_eV": {"HSE06": 0.31, "DD-r²SCAN": 0.32, "HISS": 0.31, "r²SCAN": 0.24}, "phonon_energy_meV": {"HSE06": 14, "DD-r²SCAN": 14, "HISS": 15, "r²SCAN": 13}, "Huang_Rhys_factor": {"HSE06": 21.0, "DD-r²SCAN": 22.0, "HISS": 20.0, "r²SCAN": 16.0}}], "electron_capture": {"reaction": "P_i(+1) + e⁻ → P_i(0)", "centre": "attractive", "energy_released_eV": {"HSE06": 0.62, "DD-r²SCAN": 0.71, "HISS": 0.65, "r²SCAN": 0.51}, "barrier_rests_on_an_extended_curve_in": "r²SCAN", "barrier_on_the_curves_eV": {"HSE06": "not found, as the level stops moving", "DD-r²SCAN": "not found, as the level stops moving", "HISS": "not found, as the level stops moving", "r²SCAN": 0.06}, "Marcus's_barrier_eV": {"HSE06": 0.02, "DD-r²SCAN": 0.04, "HISS": 0.02}, "emitted_light_eV": {"HSE06": 0.31, "DD-r²SCAN": 0.39, "HISS": 0.33, "r²SCAN": 0.27}, "absorbed_light_that_frees_the_carrier_eV": {"HSE06": 1.2, "DD-r²SCAN": 1.31, "HISS": 1.25, "r²SCAN": 1.07}, "doubts_on_the_cross_section": "An attractive centre often captures much faster through its hydrogen-like states. A value over 1.1e-13 cm² passes what s-wave scattering allows at 300 K, so it only shows that the capture is very fast.", "direct_multiphonon_cross_section_at_300_K_cm²": {"r²SCAN": 2.1e-13}, "in_HSE06": {"coupling_eV_per_u½Å": 0.025, "coupling_taken_at": "P_i(0)", "Sommerfeld_factor_at_300_K": 7.9}}, "hole_capture": {"reaction": "P_i(0) + h⁺ → P_i(+1)", "centre": "neutral", "energy_released_eV": {"HSE06": 1.64, "DD-r²SCAN": 1.64, "HISS": 1.9, "r²SCAN": 1.34}, "barrier_rests_on_an_extended_curve_in": "HSE06, DD-r²SCAN and HISS", "Marcus's_barrier_eV": {"HSE06": 0.8, "DD-r²SCAN": 0.76, "HISS": 1.14}, "emitted_light_eV": {"HSE06": 1.06, "DD-r²SCAN": 1.04, "HISS": 1.3, "r²SCAN": 0.78}, "its_width_at_0_K_eV": {"HSE06": 0.21, "DD-r²SCAN": 0.22, "HISS": 0.23, "r²SCAN": 0.21}, "absorbed_light_that_frees_the_carrier_eV": {"HSE06": 1.95, "DD-r²SCAN": 1.96, "HISS": 2.21, "r²SCAN": 1.58}, "direct_multiphonon_cross_section_at_300_K_cm²": {"HSE06": "under 1e-24", "DD-r²SCAN": "under 1e-24", "HISS": "under 1e-24", "r²SCAN": 6.6e-22}, "in_HSE06": {"coupling_eV_per_u½Å": 0.0073, "coupling_taken_at": "P_i(0)", "Sommerfeld_factor_at_300_K": 1.0}}, "agreement_between_methods": {"the_level_lies": {"in the gap's upper half": "HSE06, DD-r²SCAN, HISS and r²SCAN"}, "the_electron's_capture_is": {"inverted": "HSE06, DD-r²SCAN, HISS and r²SCAN"}, "the_hole's_capture_is": {"inverted": "HSE06, DD-r²SCAN, HISS and r²SCAN"}, "range_of_λ_among_the_hybrids_as_percent_of_its_mean": 3}, "atoms_in_HSE06": {"orbital_that_takes_the_carrier": "By Löwdin's projections at x = 0.4 and one k-point, which can make like atoms differ, it has 42% on Ga1 (mostly p), and 8% on the half of the atoms that is furthest from the defect.", "bonds_and_near_distances_that_change_most_Å_from_+1_to_0": ["Ga4–P6 2.381 → 2.460", "Ga1–P4 2.263 → 2.313", "P5–Ga1 2.245 → 2.292", "P5–Ga7 2.368 → 2.333", "Ga6–P5 2.398 → 2.366", "P4–Ga5 2.338 → 2.307"], "columns": "atom | place at x = 0, in Å from the defect's middle | move to x = 1, in Å | moments at x = 0 and 1, in μB | Bader charges likewise", "nearest_atoms": ["P1 | 0.00 0.00 0.00 | -0.03 0.01 -0.06 | 0.00 0.03 | -0.34 -0.34", "P2 | 0.82 1.97 0.49 | -0.02 -0.01 -0.03 | 0.00 0.01 | -0.69 -0.70", "P3 | -1.97 -0.83 0.49 | 0.02 0.01 0.09 | 0.00 0.05 | -0.69 -0.69", "Ga1 | -0.51 0.50 -2.10 | -0.39 -0.40 -0.04 | 0.00 0.32 | 0.88 0.67", "Ga2 | 2.28 0.56 1.74 | -0.03 0.00 -0.03 | 0.00 0.00 | 0.98 0.98", "Ga3 | -0.56 -2.28 1.74 | 0.02 0.00 0.03 | 0.00 0.01 | 0.98 0.98", "P4 | 0.98 -0.98 -2.94 | 0.00 0.00 0.01 | 0.00 0.07 | -0.94 -0.97", "P5 | -2.03 2.03 -2.73 | 0.02 0.00 0.02 | 0.00 0.06 | -0.94 -0.97", "Ga4 | -3.23 -2.11 -1.17 | 0.11 0.11 -0.03 | 0.00 0.07 | 0.95 0.92", "Ga5 | 2.29 0.58 -4.08 | -0.03 -0.01 0.03 | 0.00 0.02 | 0.96 0.97", "Ga6 | -3.29 3.28 -1.12 | 0.01 -0.01 -0.03 | 0.00 0.01 | 0.98 0.98", "Ga7 | -0.54 3.36 -4.00 | -0.01 -0.02 0.03 | 0.00 0.02 | 0.96 0.97", "P6 | -4.60 -3.49 0.20 | 0.04 0.04 -0.03 | 0.00 0.02 | -0.96 -0.96"]}, "curves_in_HSE06": {"columns": "x | Q in u½Å | the cell's energy in eV above its own minimum, of P_i(+1) | of P_i(0). Brackets mark a point that the curve leaves out, as one charge's electrons are changing their state there or before it, and a dash one that wasn't obtained.", "points": ["-2.02 | -10.28 | 2.516 | –", "-1.48 | -7.54 | 1.390 | –", "-0.99 | -5.02 | 0.610 | (0.403)", "-0.49 | -2.51 | 0.148 | (0.287)", "0.00 | 0.00 | 0.000 | (0.287)", "0.20 | 1.02 | 0.023 | 0.235", "0.40 | 2.04 | 0.091 | 0.158", "0.60 | 3.05 | 0.203 | 0.080", "0.80 | 4.07 | 0.358 | 0.022", "1.00 | 5.09 | 0.555 | 0.000", "1.51 | 7.71 | 1.253 | 0.187", "1.90 | 9.68 | 1.971 | 0.634", "2.29 | 11.66 | (2.914) | 1.437", "2.67 | 13.60 | – | 2.718"]}, "host_crystal": {"primitive_cell_Å": ["2.7260 -2.7260 0.0000", "-2.7260 0.0000 -2.7260", "2.7260 2.7260 0.0000"], "supercell_matrix": [[-3, -6, -3], [-3, 0, 3], [-3, 0, -3]], "nearest_image_Å": 16.4, "means_over_directions_in_r²SCAN": {"optical_permittivity": 9.38, "static_permittivity": 11.4, "mean_longitudinal_optical_phonon_meV": 49}, "masses_of_one_band_and_valley_in_HSE06": {"electron": {"density_of_states": 0.38, "harmonic_mean": 0.3}, "hole": {"density_of_states": 0.66, "harmonic_mean": 0.23}}}, "notes_on_the_results": {"notes_with_values_in_HSE06_unless_they_name_another_method": ["This P_i(0) lies 0.48 eV above the lowest that was found at that charge, and so is metastable. The level between the two charges' lowest states is at 1.16 eV from the valence band's edge.", "In HSE06, DD-r²SCAN and HISS the level stops moving along the line before it reaches the conduction band. An excited state, which an extended curve may follow, or other motions could still take it there, so this doesn't show that electrons are captured slowly.", "In HSE06, DD-r²SCAN and HISS the curves leave out one or more points at or between the minima, from where the energy or slope breaks from their trend, so barriers beyond that are less sure.", "In r²SCAN the carrier changes its orbital on the defect between the minima. The curves keep to one orbital, so barriers beyond that change are less sure.", "In this host bonds that should be equal can come out slightly unequal. "]}, "run_times": ["HSE06 relaxation and search for lower electronic states in our DFT code, 4 runs (217 atoms): 23 to 44 s each on one H100.", "HSE06 in our DFT code: both charges' relaxations, the points of both curves, and the searches for lower electronic states (217 atoms): 209 s on one H100.", "HSE06 relaxation of the perfect supercell, and band edges in the primitive cell, in our DFT code (216 atoms): 12 s on one H100.", "HSE06 electron–phonon couplings with the band edges in our DFT code (217 atoms): 236 s on one H100.", "DD-r²SCAN in our DFT code: both charges' relaxations, the points of both curves, and the searches for lower electronic states (217 atoms): 313 s on one H100.", "DD-r²SCAN relaxation of the perfect supercell, and band edges in the primitive cell, in our DFT code (216 atoms): 23 s on one H200.", "HISS in our DFT code: both charges' relaxations, the points of both curves, and the searches for lower electronic states (217 atoms): 284 s on one H100.", "HISS relaxation of the perfect supercell, and band edges in the primitive cell, in our DFT code (216 atoms): 26 s on one H100.", "r²SCAN in our DFT code: both charges' relaxations, the points of both curves, and the searches for lower electronic states (217 atoms): 1,611 s on 32 vCPUs (Intel Xeon 6975P-C).", "r²SCAN relaxation of the perfect supercell, and band edges in the primitive cell, in our DFT code (216 atoms): 112 s on 32 vCPUs (Intel Xeon)."]}